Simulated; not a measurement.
{"formula": "CuTe", "space_group": "Pmmn", "property": "relaxed structure and ground state", "method": {"name": "LAK", "program": "VASP 6.6.1", "in_general": "The crystal is relaxed with density functional theory in VASP, a plane-wave PAW code, using LAK, a meta-GGA functional, with spin. DFT starts from a learned potential's guess (PET-MAD or PET-OMat) where that lies near the starting structure, and from the starting structure too where the guess goes far. A few collinear magnetic orders are tried wherever a moment survives, and the relaxation keeps the starting symmetry unless such an order lowers it. All this is at 0 K, for perfectly ordered crystals, without zero-point energy, spin–orbit coupling, a Hubbard U or long-range dispersion forces. VASP gives the energies, forces and stresses, and our own optimiser moves the atoms and the cell, with the stress corrected for the finite cutoff."}, "structure": {"origin_choice": 2, "cell": {"a": 3.368, "b": 4.093, "c": 7.407}, "sites": [["Cu", "2a", 0.25, 0.25, 0.0331], ["Te", "2b", 0.25, 0.75, 0.2551]], "relaxed_in": "LAK", "starting_structure": "a measured one from the Crystallography Open Database", "before_relaxation": {"space_group": "Pmmn", "origin_choice": 2, "cell": {"a": 3.155, "b": 4.092, "c": 6.956}, "sites": [["Cu", "2a", 0.25, 0.25, 0.0473], ["Te", "2b", 0.25, 0.75, 0.2787]]}}, "values": {"volume_Å3_per_atom": 25.52, "density_g_per_cm3": 6.22, "formation_energy_eV_per_atom": -0.082, "band_gap_eV": 0.0, "magnetic_order": "none"}, "measured": ["Measured at an unlisted temperature: a = 3.155 Å, b = 4.092 Å and c = 6.956 Å (Pertlik, Mineralogy and Petrology 71, 149, 2001; COD 1526237). The relaxed volume is 13.7% larger. In the measured cell, the relaxed fractional coordinates put every atom within 0.17 Å of its measured place."], "notes_on_the_results": {"notes": ["Relaxed CuTe: space group Pmmn, 4 atoms in the primitive cell, 25.52 Å³ per atom, 6.22 g/cm³", "Neighbours: Cu has 4 Te (2 at 2.62 and 2 at 2.72 Å) and 4 Cu at 2.70 Å. Te has 4 Cu (2 at 2.62 and 2 at 2.72 Å).", "The strongest bonds, judged by their lengths, form layers, and the shortest contact between those is Te–Te at 4.49 Å.", "Formation energy: −0.082 eV per atom, from fcc Cu (space group Fm-3m) and trigonal Te (space group P3_121).", "Magnetism: no moments. No lower state came from starting with parallel spins.", "Band gap (LAK): none, so it is a metal. The density of states at the Fermi level, averaged over about 0.1 eV, is 0.38 per eV per atom."]}, "run_times": {"this_calculation": ["VASP, LAK single point, 3 runs (4 atoms, light settings): from 44 s (252 k-points) to 1.8 min (252 k-points, spin-polarised) on 4 vCPUs (AMD EPYC), summing to 3.5 min.", "The learned potential PET-OMat, finite-difference Hessian to precondition DFT's relaxation, 2 runs (4 atoms): 8 to 10 s each on 4 vCPUs (AMD EPYC).", "VASP, LAK relaxation (4 atoms, 210 k-points, 10 steps): 9.8 min on 4 vCPUs (AMD EPYC).", "VASP, LAK relaxation (4 atoms, 990 k-points, 7 steps): 6.8 min on 16 vCPUs (AMD EPYC).", "VASP, LAK single point with band energies (4 atoms, 432 k-points, bands at 210 k-points): 82 s on 16 vCPUs (Intel Xeon).", "Together these used 3.1 vCPU-hours."]}}